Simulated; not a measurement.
{"formula": "LaPdCuSi2", "space_group": "I-4m2", "property": "plasma frequency and Fermi velocity", "method": {"name": "r²SCAN", "program": "The DFT code and BoltzTraP2 26.3.1", "known_error": "In our tests on 28 metals, its plasma frequencies missed the measured ones by 13% in the median and were mostly too high, most of all in the magnets Fe and FeSn, at 1.7 and 2.6 times the measured."}, "notes": ["BoltzTraP2 interpolated the bands from 210 irreducible k-points. The sums over the Fermi surface are at 300 K, without spin–orbit coupling. The plasma frequency is Drude's, unscreened. All electrons are taken to have one mean free path λ, which isn't calculated. Correlations that make electrons heavier are left out."], "structure": {"cell": {"a": 4.225, "c": 9.932}, "sites": [["La", "2a", 0, 0, 0], ["Pd", "2c", 0, 0.5, 0.25], ["Cu", "2d", 0, 0.5, 0.75], ["Si", "4e", 0, 0, 0.3777]], "relaxed_in": "r²SCAN", "starting_structure": "a calculated one, made by putting other elements into a structure from the Materials Project or the Crystallography Open Database and relaxing it with the learned potential PET-OMat"}, "values": {"plasma_frequency_eV": 5.42, "rms_fermi_velocity_1e5_m_per_s": 7.47, "resistivity_times_mean_free_path_1e-16_ohm_m2": 12.7, "lowest_plasma_frequency_eV": 4.97, "highest_plasma_frequency_eV": 6.24, "resistivity_times_mean_free_path_along_best_axis_1e-16_ohm_m2": 9.51, "resistivity_times_mean_free_path_along_worst_axis_1e-16_ohm_m2": 15.3}, "ground_state": {"method": "r²SCAN", "program": "dft", "energy_above_hull_meV_per_atom": 0, "magnetic_order": "none"}, "notes_on_the_results": {"notes": ["The plasma frequency is 4.97 eV in the ab plane and 6.24 along c, with a root mean square of 5.42. On their own k-mesh, these sums have 0.36 states per eV and atom at the Fermi level.", "The resistivity times λ is 15.3 × 10⁻¹⁶ Ω m² in the ab plane and 9.51 along c, with a harmonic mean of 12.7."]}, "run_times": {"this_property": ["r²SCAN single point with band energies, 3 runs (5 atoms, 512 k-points): from 12 s (bands at 89 k-points) to 23 s (bands at 320 k-points) on 4 vCPUs (AMD EPYC), summing to 52 s.", "BoltzTraP2, band interpolation and Boltzmann transport, 2 runs (5 atoms, 3 bands): 10 s (89 irreducible k-points) and 11 s (210 irreducible k-points) on 4 vCPUs (AMD EPYC).", "Together these used 4.9 vCPU-minutes."]}}